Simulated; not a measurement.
{"material": "amorphous Sb₂₉Te₇₁", "family": "selector and phase-change alloys", "design": {"base": "Te", "second": "Sb", "second_percent": 29, "third": null, "third_percent": 0, "fourth": null, "fourth_percent": 0}, "nominal_atomic_percent": {"Sb": 29.0, "Te": 71.0}, "method": "One cell of this glass, which learned potentials quenched from the melt and DFT then relaxed. One cell's values scatter about the glass's. The melts were cooled under a load, which was chosen to bring six trial glasses near their measured densities. So fast a quench leaves more disorder than a real glass has, and the composition may really crystallise or unmix. VASP then calculated the cells in r²SCAN+rVV10 at one k-point, without spin. A cell counts as relaxed if no force is over 0.15 eV/Å. A learned potential proposes how the ions follow a strain or a field, and directions in which it slides are pinned. That can leave one cell's modulus a fifth too high. The moduli are Voigt's averages, an upper bound. Neighbours are counted within 0.4 Å of the sum of their covalent radii but not across four-membered rings, and their means are over the atoms. The mean bond length averages each kind of bond's median. The formation energy is from the elements' crystals and molecules, whose runs had their own cutoff and k-meshes, with no correction. The electrons' responses are plain r²SCAN's. The spectrum is of independent electrons on a finer mesh, with the empty bands raised by HSE06's shift. Tauc's line is fitted where α is 100,000 to 400,000 per cm. The index is at 1550 nm, from that spectrum alone. The index leaves out the defects' absorption, below the Tauc gap or under 0.25 eV in r²SCAN. A nearly gapless cell's index can be a fifth from the others'.", "check_against_measurements": {"summary": "Against measurements on chalcogenide films and glasses, this method's mean error, and its root-mean-square error in a change, were: density 3% low and 4% (32 cases, and 1 with no value); Young's modulus 14% low and 20% (32 cases); index 7% high and 11% (18 cases); dielectric constant κ 4% high and 24% (8 cases, and 2 with no value); Tauc gap 22% low and 29% (27 cases). Over amorphous materials of all sorts, they were 1% high and 2% for 50 bond lengths, and 1% high and 13% for 53 coordination numbers. Between like materials the Tauc gap did no better than predicting no change. There were too few cases to judge dielectric constant κ. No formation energy or thermal conductivity was compared.", "properties": {"density": {"bar": "met", "least_change_taken_as_resolved": "10%"}, "Young's modulus": {"bar": "missed, with an error in a change of 20%, against a bar of 13% and 44% for predicting no change", "least_change_taken_as_resolved": "22%"}, "refractive index": {"bar": "missed, with an error in a change of 11%, against a bar of 3.5% and 22% for predicting no change", "least_change_taken_as_resolved": "13%"}, "mean bond length": {"bar": "missed, with an error in a change of 2.7% among films, against a bar of 2% and 22% for predicting no change", "least_change_taken_as_resolved": "4%"}, "mean coordination number": {"bar": "missed, with an error in a change of 13% (15% among films), against a bar of 10% and 69% for predicting no change", "least_change_taken_as_resolved": "17%"}}, "failed": {"Tauc gap, between like materials": "an error in a change of 29%, against a bar of 9% and 24% for predicting no change"}}, "atoms_in_the_cell": {"Sb": 28, "Te": 69}, "density_g_per_cm3": 5.84, "youngs_modulus_gpa": 20.492, "mean_coordination": 2.474, "mean_bond_length_angstrom": 2.886, "formation_energy_ev_per_atom": 0.027, "refractive_index": 5.148, "tauc_gap_ev": 0.67, "bulk_modulus_gpa": 17.079, "shear_modulus_gpa": 7.881, "hse06_gap_between_levels_at_gamma_ev": 0.847, "failures": ["It gave no response to a field. The electrons didn't reach self-consistency."], "structure_from_the_learned_potential": {"cubic_cell_side_angstrom": 14.894, "positions_angstrom": {"Sb": [[0.89, 10.468, 11.67], [12.547, 6.563, 11.819], [12.853, 12.782, 2.028], [1.884, 7.695, 7.172], [7.044, 1.569, 10.539], [2.684, 0.79, 8.95], [4.042, 2.041, 14.777], [4.568, 9.64, 10.016], [6.674, 1.597, 3.521], [8.354, 13.685, 1.25], [13.129, 6.865, 1.085], [9.24, 2.281, 6.673], [11.732, 2.963, 3.174], [13.972, 6.12, 4.868], [12.244, 9.69, 4.456], [7.915, 8.126, 4.584], [12.942, 13.184, 10.237], [2.403, 5.442, 1.319], [6.494, 10.253, 2.03], [0.684, 14.24, 14.301], [8.882, 10.381, 8.08], [8.681, 10.323, 13.896], [4.052, 8.014, 13.888], [3.24, 13.034, 3.154], [11.539, 13.063, 6.849], [12.317, 2.411, 11.818], [2.298, 3.875, 11.913], [14.599, 4.784, 8.907]], "Te": [[3.418, 14.072, 0.194], [0.806, 13.275, 11.195], [4.099, 1.647, 11.853], [7.215, 1.292, 0.68], [4.865, 5.103, 0.026], [4.125, 7.051, 11.191], [14.585, 0.462, 1.975], [14.557, 8.558, 2.914], [5.469, 9.563, 5.646], [0.148, 11.633, 0.425], [3.739, 9.965, 1.673], [10.445, 0.123, 3.17], [6.902, 4.292, 9.518], [12.231, 1.413, 0.756], [6.009, 13.05, 3.604], [4.533, 13.035, 10.197], [9.67, 13.826, 13.46], [10.85, 6.677, 7.197], [1.375, 9.974, 5.374], [0.934, 14.077, 7.104], [13.4, 11.216, 8.274], [6.437, 11.967, 14.579], [9.034, 14.552, 5.619], [1.899, 5.561, 5.129], [5.951, 6.136, 3.659], [6.408, 2.699, 6.684], [11.723, 10.696, 11.933], [12.649, 3.834, 6.282], [10.205, 7.042, 1.301], [14.071, 4.513, 2.382], [9.68, 1.318, 9.305], [12.309, 13.069, 13.893], [9.64, 12.997, 9.084], [2.874, 4.93, 8.863], [8.045, 7.144, 7.254], [13.802, 1.808, 4.759], [1.307, 7.355, 14.466], [1.942, 10.241, 9.036], [4.065, 2.649, 3.008], [13.006, 8.838, 13.625], [7.754, 10.171, 11.224], [6.856, 13.347, 11.624], [2.677, 2.857, 7.021], [6.845, 5.398, 12.107], [8.199, 4.081, 3.847], [9.494, 4.907, 12.945], [13.904, 7.503, 7.552], [13.187, 0.381, 8.168], [9.14, 7.71, 10.921], [3.337, 7.603, 3.305], [10.772, 6.816, 4.324], [11.721, 4.251, 9.782], [9.57, 2.089, 12.922], [7.199, 8.119, 0.022], [3.003, 12.168, 6.068], [6.286, 11.462, 7.519], [3.526, 10.718, 12.739], [11.389, 8.958, 9.7], [13.804, 12.249, 4.653], [1.34, 2.916, 14.52], [5.694, 0.302, 8.234], [0.405, 2.249, 10.516], [11.003, 10.412, 2.019], [12.983, 4.429, 13.71], [0.353, 6.555, 11.058], [9.114, 4.435, 1.064], [9.603, 10.926, 5.423], [4.875, 7.539, 7.541], [2.597, 0.683, 4.418]]}}, "structure_relaxed_by_dft": {"cubic_cell_side_angstrom": 15.144, "positions_angstrom": {"Sb": [[1.074, 10.722, 11.558], [12.869, 6.7, 11.947], [13.14, 12.727, 2.28], [2.047, 7.907, 6.898], [7.021, 1.991, 10.69], [2.438, 1.229, 9.046], [4.106, 2.1, 15.121], [4.7, 9.764, 9.722], [6.55, 1.283, 3.563], [8.494, 13.856, 1.305], [13.258, 6.488, 1.044], [9.534, 2.633, 6.468], [11.703, 2.926, 2.922], [14.338, 5.985, 4.849], [12.31, 9.501, 4.613], [8.421, 8.027, 4.845], [13.127, 13.433, 10.616], [2.166, 6.274, 1.197], [6.645, 10.361, 2.084], [0.697, 14.548, 14.852], [8.818, 10.719, 8.601], [8.9, 10.504, 14.145], [4.206, 8.545, 13.738], [3.238, 13.253, 3.163], [11.597, 13.17, 7.099], [12.36, 2.196, 12.148], [2.492, 3.947, 12.304], [14.929, 5.437, 9.134]], "Te": [[3.498, 14.403, 0.17], [0.721, 13.536, 11.467], [4.301, 1.707, 12.114], [7.269, 1.206, 0.773], [4.521, 5.465, 15.086], [4.086, 7.258, 11.153], [14.916, 0.44, 2.292], [14.481, 8.392, 2.765], [6.043, 9.631, 5.6], [0.186, 11.785, 0.59], [3.897, 10.349, 1.472], [10.563, 15.065, 3.379], [6.902, 4.569, 9.638], [12.597, 1.117, 0.828], [5.996, 13.527, 3.735], [5.175, 13.541, 10.037], [9.935, 13.895, 13.875], [11.058, 5.564, 7.215], [1.37, 10.094, 4.659], [0.62, 14.726, 7.528], [13.446, 11.481, 8.622], [6.635, 12.123, 14.893], [8.957, 14.965, 5.696], [2.175, 5.783, 4.867], [6.459, 6.119, 3.917], [6.747, 3.257, 6.834], [11.914, 10.755, 12.235], [13.774, 3.705, 6.668], [10.427, 7.055, 1.425], [14.273, 4.209, 2.459], [9.939, 1.655, 9.225], [12.543, 12.851, 14.464], [9.812, 13.3, 9.366], [2.643, 5.359, 8.72], [8.662, 7.183, 7.52], [12.839, 1.528, 5.105], [1.494, 8.316, 14.507], [2.065, 10.525, 8.862], [3.951, 2.5, 3.06], [12.986, 8.722, 13.941], [7.688, 10.254, 11.576], [7.23, 13.502, 11.881], [2.674, 3.174, 6.955], [6.925, 5.269, 12.501], [8.267, 4.029, 3.745], [9.547, 4.757, 13.148], [14.35, 7.825, 7.385], [13.376, 0.454, 8.628], [9.183, 7.79, 11.313], [3.349, 8.071, 3.184], [11.128, 6.332, 4.459], [11.362, 3.9, 10.11], [9.837, 1.896, 13.427], [7.488, 8.329, 0.294], [3.033, 12.002, 5.803], [6.095, 11.903, 7.795], [3.629, 11.166, 12.61], [11.246, 9.128, 9.911], [14.071, 11.85, 4.974], [1.364, 2.855, 14.702], [6.094, 0.792, 8.276], [0.51, 2.609, 10.654], [11.224, 10.522, 2.174], [13.247, 4.431, 13.7], [0.509, 6.932, 11.437], [9.119, 4.609, 0.978], [9.919, 11.128, 5.922], [5.234, 7.844, 7.577], [2.498, 0.627, 4.549]]}}, "run_times": ["melt and quench on a learned NEP in LAMMPS, and an anneal on PET-MAD-S 1.6, 6 runs (97 to 103 atoms): 599 to 1,339 s each on 4 vCPUs (AMD EPYC, Intel Xeon).", "r²SCAN+rVV10 relaxation in VASP, 6 runs (97 to 103 atoms): 1,219 to 2,333 s each on 16 vCPUs (AMD EPYC, Intel Xeon).", "a step, with no result, 4 runs: 64 to 6,261 s each on 16 vCPUs (AMD EPYC, Intel Xeon).", "r²SCAN+rVV10 elastic constants in VASP, 6 runs (97 to 103 atoms): 1,023 to 2,015 s each on 16 vCPUs (AMD EPYC, Intel Xeon).", "HSE06 levels in VASP, 4 runs (97 to 103 atoms): 208 to 339 s each on 16 vCPUs (AMD EPYC, Intel Xeon).", "r²SCAN optical spectrum in VASP, 4 runs (97 to 103 atoms): 397 to 529 s each on 16 vCPUs (AMD EPYC, Intel Xeon)."]}